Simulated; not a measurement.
{"material": "amorphous La₅₈Ba₄₂ oxide", "nominal_atomic_percent": {"Ba": 18.34, "La": 25.33, "O": 56.33}, "how_its_cells_were_made": "The learned potential PET-MAD-S 1.6 cooled 6 melts of about 103 atoms (starting temperature 3900 to 4500 K) at 86 to 270 K/ps, with its pressure corrected to DFT's, to 45% of their starting temperature, and then to 300 K in a few ps. VASP, in r²SCAN+rVV10 without spin, then relaxed each glass's atoms and volume at 0 K. Springs kept the hot anions from pairing. So fast a quench leaves more disorder than a real glass has, and the composition may really crystallise or unmix.", "cell": "Number 6 of 6. One cell's values scatter about the glass's.", "atoms_in_the_cell": {"Ba": 19, "La": 26, "O": 58}, "structure": {"method": "A learned potential's quench, last relaxed in r²SCAN+rVV10 by our DFT code.", "cubic_cell_side_angstrom": 12.784, "positions_angstrom": {"Ba": [[8.91, 4.89, 6.06], [6.4, 3.59, 8.88], [8.0, 9.61, 7.26], [9.67, 2.99, 10.49], [1.13, 7.1, 6.11], [2.72, 10.15, 7.64], [10.56, 0.18, 4.71], [12.52, 0.92, 9.06], [10.24, 6.65, 8.96], [0.88, 0.95, 1.64], [6.53, 0.18, 6.81], [4.19, 10.71, 1.08], [0.16, 4.63, 11.94], [10.51, 9.01, 3.88], [6.98, 4.3, 12.77], [7.68, 9.25, 0.5], [2.92, 1.89, 11.29], [6.61, 6.17, 3.02], [5.21, 10.42, 10.08]], "La": [[0.08, 8.5, 1.14], [3.95, 4.07, 5.32], [8.26, 12.44, 10.61], [4.91, 9.69, 4.88], [7.04, 7.01, 10.14], [0.68, 2.2, 4.82], [11.57, 10.67, 7.59], [10.0, 6.52, 0.04], [12.38, 4.02, 7.5], [12.67, 5.43, 3.35], [3.06, 1.22, 7.55], [10.78, 11.42, 1.12], [7.35, 11.68, 3.36], [3.08, 7.39, 3.11], [6.15, 1.04, 0.33], [0.92, 7.78, 9.9], [1.2, 10.4, 4.26], [3.77, 7.33, 12.16], [10.74, 9.54, 10.98], [3.72, 0.36, 4.14], [10.05, 2.92, 1.97], [5.43, 6.77, 7.02], [2.8, 4.78, 8.97], [1.55, 11.1, 11.15], [3.39, 3.88, 1.74], [6.9, 2.52, 3.76]], "O": [[5.09, 5.71, 9.38], [2.76, 8.85, 5.19], [7.91, 6.56, 0.89], [6.21, 11.73, 12.14], [11.94, 7.37, 11.2], [10.29, 0.43, 9.87], [2.52, 12.53, 12.7], [4.73, 1.87, 5.74], [10.24, 4.13, 8.19], [2.65, 2.3, 3.41], [11.83, 5.41, 5.61], [9.25, 10.74, 2.67], [7.39, 1.82, 11.08], [12.13, 6.19, 1.28], [9.32, 11.0, 12.09], [3.32, 10.94, 3.39], [2.21, 6.07, 10.96], [5.13, 7.32, 4.67], [10.29, 4.04, 12.74], [4.04, 2.68, 8.97], [12.51, 10.51, 12.44], [10.5, 8.68, 0.86], [8.63, 4.12, 3.63], [0.39, 9.67, 6.42], [9.03, 7.88, 11.02], [6.07, 9.81, 2.7], [1.16, 0.02, 4.36], [1.98, 3.12, 6.59], [2.22, 12.55, 9.28], [0.48, 6.07, 8.42], [12.26, 10.37, 2.69], [3.8, 12.03, 6.4], [7.82, 6.97, 7.81], [0.08, 10.06, 9.55], [7.98, 5.01, 10.55], [10.97, 0.78, 1.99], [10.19, 10.66, 5.77], [2.8, 9.19, 10.62], [10.26, 9.21, 8.58], [0.65, 7.81, 3.41], [12.12, 3.18, 3.2], [1.6, 3.05, 0.4], [6.26, 4.56, 6.26], [6.76, 10.99, 5.42], [5.21, 4.02, 3.27], [5.74, 8.42, 11.56], [5.19, 9.05, 7.51], [4.27, 6.15, 1.36], [12.08, 1.56, 6.64], [3.28, 5.78, 6.97], [2.55, 8.53, 1.01], [8.1, 0.81, 4.81], [7.2, 11.48, 8.83], [7.78, 2.2, 1.55], [0.75, 3.19, 9.61], [5.6, 0.44, 2.64], [4.74, 2.85, 0.08], [2.25, 5.3, 3.7]]}}, "density": {"method": "The volume that VASP's r²SCAN+rVV10 gave after the learned potential's quench.", "known_error": "It was 4% from the measured density (root mean square) in 45 oxide glasses and dense films.", "g_per_cm3": 5.68}, "thermal_conductivity": {"method": "Calculated by the harmonic theory of Allen and Feldman, in r²SCAN+rVV10 without spin, by our plane-wave PAW DFT code. That relaxed the cell's atoms again at its volume, to 0.003 eV/Å, and found its force constants by perturbation theory, at 500 eV and Γ. They were interpolated to 4×4×4 wavevectors, with the long-ranged forces of the Born charges. A mode's diffusivity sums its couplings to the others by the heat flux, and we gave that sum's delta function a Gaussian's standard deviation of 0.63 meV, which is four spacings of the lower half of the modes. The modes have Bose–Einstein statistics, and the structure is frozen at every temperature. Anharmonicity, the long free paths of sound waves, any electrons' heat and a film's interfaces are left out.", "known_error": "It usually reads low, and it failed its check on films. For about 55 bulk oxide glasses at room temperature, it gave a median 0.8 of the measured value, and 0.65 to 1.1 for eight in ten. About a quarter of those were measured as diffusivities, which we multiplied by our own heat capacities. For 19 oxide and nitride films the median was 0.8 too, but that range was 0.5 to 1.6, and it predicted the changes between one laboratory's films no better than assuming none. In–Zn and In–Ga–Zn oxides read 0.45 to 0.75, and no oxide of Hf or Zr could be checked. Other temperatures are nearly unchecked, and the cold values can be much lower still, as Si₃N₄'s was at 100 K.", "at_300_k_w_per_m_k": 0.624, "along_x_y_and_z_at_300_k_w_per_m_k": [0.617, 0.632, 0.623], "by_temperature_w_per_m_k": {"100 K": 0.412, "150 K": 0.51, "200 K": 0.568, "250 K": 0.602, "300 K": 0.624, "400 K": 0.649, "500 K": 0.661, "600 K": 0.668}}, "dielectric_response": {"method": "Perturbation theory in r²SCAN+rVV10 by our DFT code, on a shifted 2×2×2 mesh, with the ions' part from the harmonic modes at Γ. One soft mode can dominate that part in a cell.", "known_error": "These weren't themselves checked against measurements. In 356 oxide cells both constants were a median 2% above those of a method in VASP, whose static constant erred by about 25% against measured oxides. That one was 1.6 to 1.8 times too high for five of nine films with much La or Zr, and only 0.4 to 0.6 of the four highest measured constants, those of Nb₂O₅, SrTa₂O₆, LaLuO₃ and a bismuth borate.", "electronic_dielectric_constant": 3.97, "static_dielectric_constant": 23.2, "mean_born_charges_e": {"Ba": 2.63, "La": 3.9, "O": -2.61}}, "notes_on_the_results": {"remarks": ["1 of the 6 melts showed Bragg peaks at first, and ended amorphous only when cooled again, faster."]}, "run_times": ["r²SCAN+rVV10 relaxation, perturbation theory with a field and Allen–Feldman sums in our DFT code (103 atoms): 1,733 s on 16 vCPUs (AMD EPYC)."]}